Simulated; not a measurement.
{"title": "Next cycle's ligand exchange, on α-cristobalite SiO₂(101) with 4.9 single silanols per nm²: first BCl₃ binds at O–H and loses Cl as HCl; then H₂O replaces the grafted group's Cl with OH, releasing HCl (twice); and in this step SiMe₃(NMe₂) binds at the grafted group's O–H and loses NMe₂ as HNMe₂", "sort": "next cycle's ligand exchange", "process": "Steps of this sort occur in an inhibitor's adsorption for area-selective deposition. These molecules and this surface are one of many combinations that were calculated for comparison, and need not be a working process.", "equation": "B–O–H* + SiMe₃(NMe₂) → B–O–SiMe₃* + HNMe₂", "notation": "A star marks what is bound to the surface. The atoms before a grafted atom count the surface's hydrogens that its ligands have taken, and it may be bonded to more. Me is methyl and NMe₂ is dimethylamido.", "surface": "α-cristobalite SiO₂(101) with 4.9 single silanols per nm², carrying the product of O–H* + BCl₃ → O–BCl₂* + HCl, and then of O–BCl₂* + H₂O → O–BCl(OH)* + HCl, and then of O–BCl(OH)* + H₂O → O–B(OH)₂* + HCl. Its B atom is bonded to one O of the face's own", "molecules": ["BCl₃, boron trichloride", "H₂O, water", "SiMe₃(NMe₂), (dimethylamino)trimethylsilane (DMATMS)", "HNMe₂, dimethylamine"], "series": [{"series": "on α-cristobalite SiO₂(101) with 4.9 single silanols per nm²: first BCl₃ binds at O–H and loses Cl as HCl; then H₂O replaces the grafted group's Cl with OH, releasing HCl (twice); and in this step a precursor of Si binds at the grafted group's O–H and loses NMe₂ as HNMe₂", "what_changes": "the rest of the precursor", "here": "SiMe₃(NMe₂)"}, {"series": "on α-cristobalite SiO₂(101) with 4.9 single silanols per nm², at a grafted M–OH: SiMe₃(NMe₂) binds at O–H and loses NMe₂ as HNMe₂", "what_changes": "the hydroxide or amide that is grafted beneath", "here": "B(OH)₂"}], "method": {"slab": "The slab was cut from the bulk crystal, with two sheets of tetrahedra. Its lowest layers are held at the bulk's places, and their cut bonds are capped with H. Its top was annealed with the learned potential PET-MAD-S 1.6, and r²SCAN+rVV10 then chose among several forms. The cell has r²SCAN+rVV10's own lattice constants. For this record DFT relaxed all but the 40 held atoms of the slab's 116 (BSi₃₂H₁₇O₆₆), in a periodic cell of 12.86 by 12.86 Å at 99° (1.63 nm²) that is 27.5 Å high. Any DFT that went into making the slab beforehand, as for its lattice constants, was done in our DFT code, another plane-wave PAW code.", "dft": "Plane-wave PAW DFT in VASP 6.6.1, with a cutoff of 500 eV, the Γ point alone, Gaussian smearing of 0.01 eV and a dipole correction. Each gas is one molecule in a box, at the same cutoff. The PAW datasets are VASP's B_GW, C_GW_new, H_GW, N_GW_new, O_GW_new and Si, whose projectors are applied in real space on slabs. Structures were converged on r²SCAN+rVV10's own forces, to 0.03 eV/Å unless a doubt says otherwise, by our optimiser, in which a learned potential only chooses the next point. Each energy is then a single point from a fresh start, with its total moment held at a whole number. Where a closed shell on a slab had orbitals that polarise easily, or a narrow gap, a start with opposed moments was tried too, and a triplet if that won, if the gap was narrow or, in r²SCAN+rVV10, if one atom had filled and empty levels close together. A molecule with a small gap was tried at other total moments. Other methods began from r²SCAN+rVV10's moments, and on a slab kept an open shell's total. The lowest state is given, and that search can miss a lower one. The values in HSE06-D3(BJ), rev-vdW-DF2 and RPBE are such single points on r²SCAN+rVV10's structures, and not those methods' own minima or saddles. RPBE has no dispersion term, so can put a state that dispersion binds, as it does a large adsorbed molecule, far too high. Short launches in RPBE start each run, seed its spins, and print the charges of r²SCAN+rVV10's orbitals, which they then hold still. Their energies and forces, of which VASP can warn, aren't used.", "search": "Paths were searched with the potential PET-MAD (PET-MAD-S 1.6, learned from r²SCAN without spin), with D3(BJ) added. From 5 choices of reacting atoms it relaxed 221 poses with the bonds half made, tried to climb from 32 of them to saddles, and drove the bonds from 20 other starts, and found 25 paths, repeats included. The choices were of these sorts: at an OH bonded to one B, with that group's own hydrogen; at an OH bonded to one B, whose proton is passed on by an OH bonded to one B; at an OH bonded to one B, whose proton is passed on by an OH bonded to one Si. A second learned potential made 166 further searches for saddles and relaxed 200 poses of the adsorbed gas. 4 of the lowest paths were then tried in DFT. A path, or another reaction altogether, may exist."}, "known_errors": ["This sort of step missed our check against measurements. Against 4 measured apparent activation energies, of silanes with silica's OH and of water with Al–CH₃, with zero-point terms added, r²SCAN+rVV10 was off by 0.27 eV on average (31% of their mean size), and too low in 2. On the same structures the error was 0.26 eV (30%) in HSE06-D3(BJ), 0.28 eV (33%) in rev-vdW-DF2, 0.48 eV (56%) in RPBE. Of 5 differences over 0.3 eV between those cases, r²SCAN+rVV10 had the right sign in 3, and was off by 0.45 eV (55%) on average. One reference was measured in supercritical CO₂, and one is our slope through two measured rates. No barrier of a metal precursor, or on a nitride, was checked. As a rough test of energies, one molecule's ligand exchanges in r²SCAN+rVV10 released this share of a whole cycle's measured heat, which includes the film's condensation: 72% for Al₂O₃. These checks, and any counts of repeated searches, are from calculations in our DFT code, another code. On our DFT code's structures for 81 cases, VASP's barriers and energies differed from that code's by a mean 0.016 eV in r²SCAN+rVV10 (1.4% of their mean size), by 0.009 eV or less in HSE06-D3(BJ) and RPBE (under 1%), and by 0.031 eV in rev-vdW-DF2 (3%). In the 38 quickest of 64 cases that were repeated whole, r²SCAN+rVV10's values differed by a median 0.013 eV (1%). But three of those searches ended with another path or site, and had values up to fourfold, or 1.5 eV, apart.", "In 97 random steps of this kind, searched with one potential, a second search with twice the tries found a path more than 0.1 eV lower, or one with no barrier, in 16, where barriers averaged 0.9 eV. Three slower ones hadn't ended, and neither search can find a mechanism that wasn't among its routes.", "In our DFT code, a finer k-mesh moved barriers and reaction energies by under 0.01 eV on average (under 1%), and by 0.17 eV at most.", "Energies are electronic ones, extrapolated to no smearing, with no zero-point, thermal or entropy terms and no spin–orbit coupling. They hold for this slab and coverage, and the slab's size wasn't varied for this case."], "reacting_bonds": {"where_the_product's_search_began": "at an OH bonded to one B, with that group's own hydrogen", "bonds_to_form": ["H114–N131", "Si117–O112"], "bonds_to_break": ["O112–H114"], "bonds_free_to_break_or_stay": ["Si117–N131"]}, "outcome": "No path for this step was found, so the barrier is unknown. One search ended thus: “The search hadn't ended after 540 DFT calculations.” The product is the lowest that a separate search with the potential found, relaxed by DFT.", "values": [{"quantity": "barrier", "definition": "No path was found.", "eV": null}, {"quantity": "adsorption energy", "definition": "The energy of the adsorbed complex less that of the reactants apart. It's negative where the gas binds, before it reacts. Only places near the reacting sites were searched.", "eV": {"r²SCAN+rVV10": -1.01, "HSE06-D3(BJ)": -0.93, "rev-vdW-DF2": -0.96, "RPBE": 0.23}, "agreement": "The slab's 3 methods with dispersion agree on the sign, and span 0.08 eV, or 8% of r²SCAN+rVV10's value. RPBE, without dispersion, has the opposite sign to r²SCAN+rVV10."}, {"quantity": "reaction energy", "definition": "The energy of the products apart less that of the reactants apart. It's negative where the step releases energy.", "eV": {"r²SCAN+rVV10": -0.79, "HSE06-D3(BJ)": -0.78, "rev-vdW-DF2": -0.73, "RPBE": -0.43}, "agreement": "The slab's 3 methods with dispersion agree on the sign, and span 0.06 eV, or 8% of r²SCAN+rVV10's value. RPBE, without dispersion, has the same sign as r²SCAN+rVV10."}], "notes": ["HSE06-D3(BJ)'s exact exchange is on VASP's coarser grid (PRECFOCK = Fast). "], "states": {"about": "All of these are r²SCAN+rVV10's, unless a key names another method. An atom's number is its place in the cell, and a bonded neighbour is any atom within about 1.3 times the sum of the covalent radii, which at a saddle can be a mere contact. Energies count from the surface before the step, with any arriving gas far away. Stiff vibrations are the harmonic ones above 1300 cm⁻¹, of the atoms around the reacting bonds alone. A slab's gap and edges are those of the whole thin slab at its k-points, surface states and underside included, so they aren't the material's own. Where a molecule has no bound empty level, its LUMO is a state of its box. The dipole is the whole cell's, and is positive where its positive end is on top. Bader's charges are from VASP's smooth valence density, in basins that critic2 found, and in tests lay up to 0.23 e from those of our DFT code (about 6% of Si's, and 10% of H's). ", "in_order": [{"state": "the surface before the step", "is": "a minimum", "lengths_Å": {"O112–H114": 0.96}, "stiff_vibrations_per_cm": [1346, 3807], "bonded_neighbours_Å": {"O112": "H114 0.96, B111 1.37", "H114": "O112 0.96"}, "bader_charges_e": {"O112": -1.44, "H114": 0.67}, "gap_eV": {"r²SCAN+rVV10": 6.63, "HSE06-D3(BJ)": 7.7}, "band_edges_from_the_vacuum_eV": {"r²SCAN+rVV10": {"highest_filled": -8.05, "lowest_empty": -1.42}, "HSE06-D3(BJ)": {"highest_filled": -8.98, "lowest_empty": -1.28}}, "dipole_e_Å": 0.03}, {"state": "the arriving gas", "is": "a molecule of SiC₅H₁₅N", "lengths_Å": {"Si117–N131": 1.73}, "bonded_neighbours_Å": {"Si117": "N131 1.73, C118 1.87, C122 1.87, C126 1.88", "N131": "C130 1.45, C132 1.45, Si117 1.73"}, "bader_charges_e": {"Si117": 2.87, "N131": -1.52}, "homo_lumo_gap_eV": {"r²SCAN+rVV10": 4.74, "HSE06-D3(BJ)": 5.12}}, {"state": "the adsorbed complex", "is": "a minimum off the path, the lowest that was found with the gas whole, which may lie at another site", "energy_eV": -1.01, "lengths_Å": {"Si117–N131": 1.85, "N131–B111": 1.67, "Si117–B111": 2.92}, "stiff_vibrations_per_cm": [3730], "bonded_neighbours_Å": {"B111": "O98 1.43, O112 1.45, O115 1.45, N131 1.67", "Si117": "N131 1.85, C122 1.85, C118 1.86, C126 1.87", "N131": "C132 1.49, C130 1.49, B111 1.67, Si117 1.85"}, "bader_charges_e": {"B111": 2.38, "Si117": 2.82, "N131": -1.55, "sum over the atoms from the gas": 0.12}, "gap_eV": {"r²SCAN+rVV10": 6.18, "HSE06-D3(BJ)": 7.1}, "dipole_e_Å": 0.65, "other_bonds_since_the_reactants": "B111–N131 formed"}, {"state": "the surface after the step", "is": "a minimum", "lengths_Å": {"Si117–O112": 1.69}, "stiff_vibrations_per_cm": [1368], "bonded_neighbours_Å": {"O112": "B111 1.35, Si117 1.69", "Si117": "O112 1.69, C126 1.85, C118 1.86, C122 1.86"}, "bader_charges_e": {"O112": -1.61, "Si117": 2.88}, "gap_eV": {"r²SCAN+rVV10": 6.06, "HSE06-D3(BJ)": 6.89}, "band_edges_from_the_vacuum_eV": {"r²SCAN+rVV10": {"highest_filled": -7.38, "lowest_empty": -1.32}, "HSE06-D3(BJ)": {"highest_filled": -8.04, "lowest_empty": -1.15}}, "dipole_e_Å": 0.12}, {"state": "the leaving gas", "is": "a molecule of C₂H₇N", "lengths_Å": {"H114–N131": 1.01}, "stiff_vibrations_per_cm": [1473, 3491], "bonded_neighbours_Å": {"H114": "N131 1.01", "N131": "H114 1.01, C130 1.45, C132 1.45"}, "bader_charges_e": {"H114": 0.4, "N131": -1.14}, "homo_lumo_gap_eV": {"r²SCAN+rVV10": 5.13, "HSE06-D3(BJ)": 5.61}}]}, "structures": {"about": "Positions in Å of the reacting groups and the atoms that hold them, with the vacuum along +z. The slab is periodic in its plane, so two bonded atoms may be printed a cell apart. The minima and saddles are r²SCAN+rVV10's.", "the surface before the step": "B111 2.07 11.32 14.77; O112 2.12 12.50 15.47; H114 2.82 12.52 16.13", "the surface after the step": "B111 2.10 11.42 14.79; O112 2.20 12.61 15.43; Si117 3.12 13.34 16.64; C118 4.18 14.62 15.81; H119 4.96 14.16 15.19; H120 3.59 15.30 15.19; H121 4.69 15.23 16.57; C122 1.86 14.15 17.74; H123 2.35 14.75 18.51; H124 1.23 13.42 18.24; H125 1.21 14.82 17.16; C126 4.12 12.08 17.56; H127 3.51 11.25 17.91; H128 4.58 12.55 18.43; H129 4.92 11.68 16.94"}, "run_times": ["search for the lowest product with the learned potential PET-MAD and D3(BJ), 4 runs (116 to 138 atoms): 471 to 845 s each on 16 vCPUs (AMD EPYC).", "first guesses at the step's saddles with the learned potential PET-MAD and D3(BJ), 4 runs (116 to 138 atoms): 339 to 542 s each on 16 vCPUs (AMD EPYC).", "relaxations with a learned potential, and not DFT, 5 runs (114 to 138 atoms): 33 to 71 s each on one shared H100.", "checks of the proposed structures with the learned potential PET-MAD and D3(BJ), 5 runs (116 to 138 atoms): 45 to 450 s each on 8 vCPUs (AMD EPYC).", "r²SCAN+rVV10 relaxation in VASP, with the learned potential PET-MAD choosing the steps, 24 runs (112 to 138 atoms): 230 to 1,500 s each on 32 vCPUs (AMD EPYC, Intel Xeon).", "r²SCAN+rVV10 single point in VASP, after a rough start in RPBE, 24 runs (112 to 138 atoms): 189 to 1,094 s each on 32 vCPUs (AMD EPYC, Intel Xeon).", "r²SCAN+rVV10 relaxation of a molecule in VASP, with the learned potential PET-MAD choosing the steps, 5 runs (3 to 22 atoms): 92 to 1,838 s each on 8 vCPUs (AMD EPYC, Intel Xeon).", "r²SCAN+rVV10 single point of a molecule in VASP, after a rough start in RPBE, 5 runs (3 to 22 atoms): 86 to 244 s each on 8 vCPUs (AMD EPYC, Intel Xeon).", "search for the step's paths with the learned potential PET-MAD and D3(BJ) (138 atoms): 8,314 s on 16 vCPUs (AMD EPYC).", "searches for saddles and their ends with a learned potential, and not DFT, 3 runs (138 atoms): 16 to 226 s each on one shared H100.", "turning groups about their bonds, with no energies: 2 s on 4 vCPUs (Intel Xeon).", "r²SCAN+rVV10 search for saddles and their ends in VASP, with the learned potential PET-MAD choosing the steps (138 atoms): 81,423 s on 32 vCPUs (AMD EPYC).", "rev-vdW-DF2 single point of a molecule in VASP, after a rough start in RPBE, 2 runs (10 to 22 atoms): 47 to 774 s each on 8 vCPUs (AMD EPYC).", "RPBE single point of a molecule in VASP, after a rough start in RPBE, 2 runs (10 to 22 atoms): 26 to 470 s each on 8 vCPUs (AMD EPYC).", "HSE06-D3(BJ) single point of a molecule in VASP, after a rough start in RPBE, 2 runs (10 to 22 atoms): 59 to 211 s each on 8 vCPUs (AMD EPYC).", "rev-vdW-DF2 single point in VASP, after a rough start in RPBE, 3 runs (116 to 138 atoms): 253 to 268 s each on 16 vCPUs (AMD EPYC, Intel Xeon).", "RPBE single point in VASP, after a rough start in RPBE, 3 runs (116 to 138 atoms): 150 to 240 s each on 16 vCPUs (AMD EPYC, Intel Xeon).", "HSE06-D3(BJ) single point in VASP, after a rough start in RPBE, 3 runs (116 to 138 atoms): 284 to 601 s each on 32 vCPUs (AMD EPYC, Intel Xeon).", "r²SCAN+rVV10 force constants by finite differences in VASP, 3 runs (116 to 138 atoms): 2,196 to 7,737 s each on 32 vCPUs (AMD EPYC).", "r²SCAN+rVV10 force constants by finite differences in VASP, 2 runs (10 to 22 atoms): 665 to 4,132 s each on 8 vCPUs (AMD EPYC, Intel Xeon)."]}